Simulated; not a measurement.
{"formula": "Ag5Au4Ge", "space_group": "P4/mmm", "property": "relaxed structure and formation energy", "method": {"name": "r²SCAN", "program": "dft", "known_error": "On alloys and other crystals with few anions or none in our tests, it missed measured formation enthalpies by 0.05 eV per atom and volumes by 1.5% on average. Its competing phases and elements may have used any of our builds. Put on one zero, their energies agreed within 0.13 meV per atom in nine of ten, but about one magnetic run in fifty ended in another state."}, "notes": ["A learned potential took the relaxation's first steps, and DFT finished it. No distortion of lower symmetry was looked for, except any that an order of spins or orbitals brings, so the crystal may be unstable against one.", "The values with spin–orbit coupling rest on a further run, with no atom moved. All the others leave it out.", "The hull is built from a list of measured and predicted phases of these elements, in the same method. Most of those were relaxed by a learned potential and then loosely by DFT, which in a few left the potential's cell as it was.", "In our tests the cohesive energies of 22 transition metals missed by 0.4 eV per atom on average, and a compound carries its elements' errors in proportion.", "The states at the Fermi level are averaged over about 0.1 eV.", "A label such as Ag1 counts that element's sites, in the structure's order.", "The formation energy is relative to fcc Ag, fcc Au and diamond Ge.", "Our list of phases has no other structure of this formula, so none was compared."], "structure": {"cell": {"a": 2.892, "c": 20.883}, "sites": [["Ag", "1a", 0, 0, 0], ["Ag", "2g", 0, 0, 0.1989], ["Ag", "2g", 0, 0, 0.3983], ["Au", "2h", 0.5, 0.5, 0.0994], ["Au", "2h", 0.5, 0.5, 0.2982], ["Ge", "1d", 0.5, 0.5, 0.5]], "relaxed_in": "r²SCAN", "before_relaxation": {"source": "a calculated one from the Alexandria database", "space_group": "P4/mmm", "cell": {"a": 2.919, "c": 21.155}, "sites": [["Ag", "1a", 0, 0, 0], ["Ag", "2g", 0, 0, 0.1987], ["Ag", "2g", 0, 0, 0.3982], ["Au", "2h", 0.5, 0.5, 0.0993], ["Au", "2h", 0.5, 0.5, 0.298], ["Ge", "1d", 0.5, 0.5, 0.5]]}}, "values": {"formation_energy_eV_per_atom": -0.003, "energy_above_hull_meV_per_atom": 64, "cohesive_energy_eV_per_atom": 3.19, "band_gap_eV": 0.0, "states_at_fermi_level_per_eV_per_atom": 0.26, "unenhanced_sommerfeld_coefficient_mJ_per_K2_per_mol_of_atoms": 0.62, "density_g_per_cm3": 13.31, "volume_Å3_per_atom": 17.46, "magnetic_order": "none", "formation_energy_with_spin_orbit_eV_per_atom": -0.001, "band_gap_with_spin_orbit_eV": 0.0, "states_at_fermi_level_with_spin_orbit_per_eV_per_atom": 0.26, "dimensions_of_bonding": 3, "is_polar": false, "nearest_neighbours_Å": {"Ag–Ag": 2.89, "Au–Au": 2.89, "Ge–Ge": 2.89}, "neighbours": {"Ag1": "4 Ag at 2.89 Å and 8 Au at 2.91 Å [cuboctahedron]", "Ag2": "4 Ag at 2.89 Å and 8 Au at 2.91 Å [cuboctahedron]", "Ag3": "4 Ag at 2.89 Å, 4 Au at 2.92 Å and 4 Ge at 2.95 Å [cuboctahedron]", "Au1": "4 Au at 2.89 Å and 8 Ag at 2.91 Å [cuboctahedron]", "Au2": "4 Au at 2.89 Å and 8 Ag (4 at 2.91 and 4 at 2.92 Å) [cuboctahedron]", "Ge": "4 Ge at 2.89 Å and 8 Ag at 2.95 Å [cuboctahedron]"}, "lowest_mixture_of_other_formulas": [{"formula": "Ag4Au3", "space_group": "Immm", "share_of_atoms": 0.7, "formation_energy_eV_per_atom": -0.074, "structure_is_from": "Alexandria"}, {"formula": "AgAu", "space_group": "P4/mmm", "share_of_atoms": 0.2, "formation_energy_eV_per_atom": -0.079, "structure_is_by_analogy": true}, {"formula": "Ge", "share_of_atoms": 0.1}], "energy_above_that_mixture_meV_per_atom": 64}, "notes_on_the_results": {"notes": ["No lower state came from starting with parallel spins."]}, "run_times": {"relaxation_and_ground_state": ["The learned potential PET-MAD, first guess at the structure, which DFT may not use (10 atoms): 15 s on 4 vCPUs (AMD EPYC).", "r²SCAN single point, 5 runs (10 atoms): from 14 s (64 k-points, spin-polarised) to 30 s (576 k-points) on 4 vCPUs (Intel Xeon), summing to 1.7 min.", "r²SCAN relaxation (10 atoms, 242 k-points, 5 steps): 13 s on 16 vCPUs (Intel Xeon).", "r²SCAN single point with band energies (10 atoms, 242 k-points, bands at 147 k-points): 22 s on 16 vCPUs (Intel Xeon).", "r²SCAN single point with density of states (10 atoms, 98 k-points, 784-point k-mesh for the density of states): 22 s on 4 vCPUs (Intel Xeon).", "r²SCAN+SOC single point with density of states (10 atoms, 98 k-points, 784-point k-mesh for the density of states): 32 s on 16 vCPUs (Intel Xeon).", "Together these used 27 vCPU-minutes."]}}